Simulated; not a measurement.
{"formula": "CrMnRhGa", "space_group": "F-43m", "property": "magnetic ground state among collinear orders", "method": {"name": "r²SCAN", "program": "dft", "known_error": "On metals of V to Ni other than oxides and halides in our tests, it told rightly whether a magnet has a net moment or is an antiferromagnet in 82 of 96, made strong magnets' net moments 14% too large on average, and gave moments to 13 of 22 that have no magnetic order. Its competing phases and elements may have used any of our builds. Put on one zero, their energies agreed within 0.13 meV per atom in nine of ten, but about one magnetic run in fifty ended in another state."}, "notes": ["The moments are spins alone, and a site's is that within a sphere whose radius is about 0.4 of its atom's shortest bond.", "The polarisation is averaged over about 0.1 eV.", "Moments that are too large can reverse the polarisation's sign, as they do in iron.", "In our tests r²SCAN made most magnetic metals' net moments too large, a few by over half. A weak moment can be several times too large, and even a large one may not be real."], "caution": "Some of these results are doubtful; see the notes after them.", "values": {"magnetic_order": "ferrimagnetic", "kind_of_order_is_decided_in_this_method": true, "net_moment_μB_per_formula_unit": 1.05, "magnetisation_T": 0.22, "site_moments_μB": {"Cr": -2.99, "Mn": 3.77, "Rh": 0.36, "Ga": 0.03}, "spin_polarisation_at_fermi_level_percent": 81, "list_of_orders": [{"order": "the ground state's order (spins opposed in all of the Cr–Mn pairs at 2.64 Å, none of the Cr–Cr pairs at 4.31 Å and none of the Mn–Mn pairs at 4.31 Å)", "energy_meV_per_magnetic_atom": -340}, {"order": "spins opposed in 3/4 of the Cr–Mn pairs at 2.64 Å, half of the Cr–Cr pairs at 4.31 Å and half of the Mn–Mn pairs at 4.31 Å", "energy_meV_per_magnetic_atom": -219}, {"order": "spins opposed in half of the Cr–Mn pairs at 2.64 Å, none of the Cr–Cr pairs at 4.31 Å and 2/3 of the Mn–Mn pairs at 4.31 Å", "energy_meV_per_magnetic_atom": -162}, {"order": "parallel spins", "energy_meV_per_magnetic_atom": 0}]}, "structure": {"cell": {"a": 6.044}, "sites": [["Cr", "4a", 0, 0, 0], ["Mn", "4c", 0.25, 0.25, 0.25], ["Rh", "4b", 0.5, 0.5, 0.5], ["Ga", "4d", 0.75, 0.75, 0.75]], "relaxed_in": "r²SCAN", "starting_structure": "a calculated one from the Alexandria database"}, "ground_state": {"method": "r²SCAN", "program": "dft", "energy_above_hull_meV_per_atom": 0}, "notes_on_the_results": {"notes": ["By their coarse meshes of k-points, the list's energies can be several meV off.", "Spins are opposed in all of the Cr–Mn pairs at 2.62 Å.", "This is the lowest state found from eight collinear starts. The list's distances and energies, per Cr or Mn atom, are from rougher runs with fewer k-points, on the structure relaxed from parallel spins. With the two compared states relaxed and with the full k-points, this state lies 349 meV per Cr or Mn atom below parallel spins. The list leaves out further states, from −127 up."]}}